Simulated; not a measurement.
{"formula": "CdGaON", "space_group": "Pca2_1", "property": "Seebeck coefficient against doping and temperature", "of": {"carriers": "holes"}, "method": {"name": "Boltzmann equation at a constant relaxation time, on HSE06's bands with spin–orbit coupling, as our own script fitted them to its levels and r²SCAN's", "program": "The DFT code and BoltzTraP2 26.3.1", "known_error": "In our tests on 16 doped crystals with gaps under 1 eV in r²SCAN, it missed 66 measured coefficients by 20 μV/K in the median, and nine in ten by under 70."}, "notes": ["BoltzTraP2 interpolated the bands from 163 k-points that symmetry leaves distinct, and misses further points near the edges by about 1 meV.", "Each mass is that of one parabolic band with as many holes and the same conductivity or Seebeck coefficient.", "The values without an axis are for grains of all orientations side by side.", "While one sign of carrier conducts, the coefficient depends on how the relaxation time changes with energy, and not on its length. The second set of values has scattering in proportion to the density of states, which in doped crystals missed measurements by more, nearly always falling short, and sometimes had the wrong sign.", "The highest power factor is sought among the dopings of 10¹⁷ to 10²¹ per cm³ that give the coefficient the carriers' own sign, and leave the Fermi level within 0.5 eV of the gap.", "Doping only moves the Fermi level in the static crystal's bands, which is crude at 10²¹ per cm³. Phonon drag and polarons are left out, and whether the crystal can be so doped or so heated isn't calculated.", "The remaining notes are on the crystal's structure and ground state.", "The gap of an oxide of Zn, Cd, In or tetravalent Sn in r²SCAN is often half the real one."], "caution": "Some of these results are doubtful; see the notes after them.", "values": {"net_doping_per_cm3": [1e+18, 1e+19, 1e+20, 1e+21], "seebeck_coefficient_microvolt_per_K": {"300 K": [594, 397, 214, 69], "600 K": [692, 494, 299, 121], "900 K": [740, 542, 345, 156]}, "seebeck_coefficient_with_scattering_by_density_of_states_microvolt_per_K": {"300 K": [483, 292, 139, 43], "600 K": [619, 422, 234, 85], "900 K": [680, 484, 290, 114]}, "seebeck_coefficient_by_axis_microvolt_per_K": {"a": {"300 K": [612, 415, 226, 75], "600 K": [704, 505, 309, 129], "900 K": [748, 550, 353, 162]}, "b": {"300 K": [581, 384, 198, 48], "600 K": [667, 469, 273, 100], "900 K": [722, 524, 328, 150]}, "c": {"300 K": [584, 389, 208, 67], "600 K": [687, 489, 295, 118], "900 K": [736, 538, 341, 153]}}, "conductivity_over_relaxation_time_1e18_per_ohm_m_s": {"300 K": [0.022, 0.22, 2.1, 19], "600 K": [0.02, 0.2, 1.9, 17], "900 K": [0.018, 0.18, 1.7, 16]}, "conductivity_over_relaxation_time_by_axis_1e18_per_ohm_m_s": {"a": {"300 K": [0.023, 0.23, 2.4, 23], "600 K": [0.023, 0.23, 2.3, 22], "900 K": [0.022, 0.22, 2.2, 21]}, "b": {"300 K": [0.0071, 0.07, 0.66, 4.4], "600 K": [0.0053, 0.053, 0.51, 3.9], "900 K": [0.0043, 0.043, 0.42, 3.5]}, "c": {"300 K": [0.036, 0.36, 3.3, 28], "600 K": [0.03, 0.3, 3.0, 26], "900 K": [0.027, 0.27, 2.6, 24]}}, "undoped_seebeck_coefficient_microvolt_per_K": {"900 K": -693}, "undoped_seebeck_coefficient_with_scattering_by_density_of_states_microvolt_per_K": {"900 K": -905}, "undoped_seebeck_coefficient_by_axis_microvolt_per_K": {"a": {"900 K": -642}, "b": {"900 K": -904}, "c": {"900 K": -542}}, "undoped_conductivity_over_relaxation_time_1e18_per_ohm_m_s": {"900 K": 0.00026}, "undoped_conductivity_over_relaxation_time_by_axis_1e18_per_ohm_m_s": {"a": {"900 K": 0.00027}, "b": {"900 K": 0.00025}, "c": {"900 K": 0.00026}}, "undoped_carriers_of_each_sign_per_cm3": {"900 K": 1800000000000000.0}, "fermi_level_below_the_valence_band_top_eV": {"300 K": [-0.1, -0.04, 0.03, 0.15], "600 K": [-0.28, -0.16, -0.03, 0.14], "900 K": [-0.47, -0.29, -0.11, 0.11]}, "conductivity_mass_in_electron_masses": {"300 K": [1.3, 1.3, 1.3, 1.5], "600 K": [1.4, 1.4, 1.5, 1.6], "900 K": [1.6, 1.6, 1.6, 1.8]}, "seebeck_mass_in_electron_masses": {"300 K": [2.2, 2.2, 2.3, 2.4], "600 K": [2.3, 2.3, 2.3, 2.3], "900 K": [2.2, 2.2, 2.2, 2.2]}, "highest_power_factor_over_relaxation_time_1e10_W_per_m_K2_s": {"300 K": 12, "600 K": 27, "900 K": 39}, "doping_at_that_power_factor_per_cm3": {"300 K": 3e+20, "600 K": 6e+20, "900 K": 9e+20}, "seebeck_coefficient_at_that_power_factor_microvolt_per_K": {"300 K": 134, "600 K": 156, "900 K": 168}, "gap_of_these_bands_eV": 1.64}, "structure": {"cell": {"a": 5.803, "b": 6.92, "c": 5.347}, "sites": [["Cd", "4a", 0.0711, 0.1448, 0], ["Ga", "4a", 0.0909, 0.6051, 0.0097], ["O", "4a", 0.0479, 0.1516, 0.4268], ["N", "4a", 0.1042, 0.5937, 0.3694]], "relaxed_in": "r²SCAN", "starting_structure": "a calculated one from the Open Quantum Materials Database"}, "ground_state": {"method": "r²SCAN", "program": "dft", "energy_above_hull_meV_per_atom": 51, "magnetic_order": "none"}, "notes_on_the_results": {"notes": ["The bands are r²SCAN's, corrected by a fit to HSE06's own levels at 38 k-points. Near the edges the fit misses a point that is left out of it by about 6 meV, on average.", "The bands have a gap of 1.64 eV, against a gap of 0.86 eV in r²SCAN with spin–orbit coupling.", "Within 0.3 eV of their top, the valence bands have maxima at Γ (one valley, shared by 2 bands).", "The undoped values hang on the gap, and the coefficient above all on the assumption that electrons and holes have the same relaxation time. At 900 K they hold only for a perfect crystal, since a real one's defects can outnumber so few carriers. At 900 K the coefficient can be tens of μV/K off, since the sums count no state over 18 kT from the Fermi level. At 300 and 600 K the gap is too wide for the sums to give them."]}, "run_times": {"this_property": ["r²SCAN+SOC single point with band energies, 5 runs (16 atoms, 96 k-points): from 23 s (bands at 9 k-points) to 47 s (bands at 80 k-points) on 16 vCPUs (AMD EPYC), summing to 2.8 min.", "Gaussian-process model of a hybrid's correction to the bands, 3 runs: 1 to 2 s each on 4 vCPUs (Intel Xeon), summing to 4 s.", "HSE06+SOC single point with band energies, 4 runs (16 atoms, 3×3×3 k-mesh, light settings): from 65 s (bands at 6 k-points) to 96 s (bands at 9 k-points) on 32 vCPUs (AMD EPYC), summing to 5.7 min.", "BoltzTraP2, band interpolation and Boltzmann transport (16 atoms, 14 bands, 163 irreducible k-points): 11 s on 4 vCPUs (Intel Xeon).", "BoltzTraP2, band interpolation and search for valleys (16 atoms, 14 bands, 163 irreducible k-points): 8 s on 4 vCPUs (Intel Xeon).", "Together these used 3.8 vCPU-hours."]}}